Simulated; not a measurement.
{"formula": "Ca3SbO6", "space_group": "R-3", "property": "vacancy", "of": {"defect": "Sb vacancy", "site": ["Sb", "3b", 0, 0, 0.5], "charge": 0}, "method": {"name": "r²SCAN supercell, relaxed in a fixed cell", "program": "dft", "known_error": "In 25 pure metals the vacancy's energy was 0.3 eV from the measured one on average and up to 1.1 eV off; no alloy or metallic compound was checked, and of magnetic compounds only two oxides, whose O vacancies were 0.3 and 0.9 eV too high."}, "notes": ["It is in a ferromagnetic supercell of 60 atoms that repeats every 9.5 Å.", "In the compound the chemical potential of Sb is at most its element's, and wherever it is lower, the vacancy costs less by as much.", "An element's sites are numbered in the order in which the structure lists them.", "The values leave out spin–orbit coupling.", "The remaining notes are on the crystal's structure and ground state.", "r²SCAN can give a metal moments that are too large, or that the real one lacks, and can choose the wrong order."], "caution": "Some of these results are doubtful; see the notes after them.", "values": {"formation_energy_with_its_atom_put_in_its_element_eV": 6.28, "the_same_with_no_atom_moved_eV": 14.28, "element_as": "rhombohedral Sb (space group R-3m)", "change_of_net_moment_muB": null}, "structure": {"cell": {"a": 9.488, "c": 11.078}, "sites": [["Ca", "18f", 0.0381, 0.2682, 0.2073], ["Sb", "3a", 0, 0, 0], ["Sb", "3b", 0, 0, 0.5], ["O", "18f", 0.026, 0.1783, 0.8918], ["O", "18f", 0.0288, 0.1906, 0.4045]], "relaxed_in": "r²SCAN", "starting_structure": "a calculated one from the Alexandria database"}, "ground_state": {"method": "r²SCAN", "program": "dft", "energy_above_hull_meV_per_atom": 56, "magnetic_order": "ferromagnetic"}, "notes_on_the_results": {"notes": ["Those differ slightly, which adds to the error of any difference between the runs, and can by itself fail a check.", "Of the sites that DFT relaxed, the cheapest is Sb2.", "Relaxing moves the nearest atoms: 6 O by 0.05 to 0.64 Å inwards. That counts only the distance from the site, and the whole move is up to 1.87 Å. The distances that shorten by 0.4 Å or more, to under 3.6 Å, are 3 O–O from 2.71 to 1.28 Å, 2 Ca–O from 3.64 to 2.50 Å, 1 Ca–O from 3.64 to 2.61 Å, 2 O–O from 2.92 to 2.37 Å, 2 O–O from 2.92 to 2.51 Å, 2 O–O from 3.98 to 2.76 Å and 5 more, which may include new bonds.", "It changes the crystal's net moment by −5.51 μB. The supercell loses most of its net moment, so a lone defect's effect on the moment may be very different.", "A learned potential (PET-OMat) gave DFT its first guess. It also pushed the atoms around this vacancy to look for other minima, and the lowest that it reached in that way led DFT to the form that counts. Such a search can miss a still lower one. Also relaxed: Sb2 from the undistorted crystal, 6.93 eV higher (its largest move is O's 0.37 Å). That comparison is only on the relaxation's coarser k-points. A further site was relaxed only with that potential, which can't rule out Sb1.", "The remaining notes are on the crystal's structure and ground state.", "The crystal's carriers and moments are those of holes in its anions' p bands. A functional without exact exchange spreads such holes too far, and so can a hybrid on the same symmetric structure. A real crystal would probably trap them, on single anions or in bonds between two, and not be a magnetic metal."]}, "run_times": {"this_property": ["The learned potential PET-OMat, relaxations of a supercell with a vacancy (59 atoms, 2 defect positions): 70 s on 16 vCPUs (AMD EPYC).", "r²SCAN relaxation in a fixed cell (59 atoms, 18 k-points, spin-polarised, 10 steps): 18 min on 16 vCPUs (AMD EPYC).", "r²SCAN single point, 3 runs (spin-polarised): from 1.9 min (59 atoms, 18 k-points) to 27 min (59 atoms, 180 k-points) on 16 vCPUs, summing to 32 min.", "r²SCAN single point (20 atoms, 54 k-points, spin-polarised): 27 s on 4 vCPUs (Intel Xeon).", "r²SCAN relaxation in a fixed cell, 2 runs (18 k-points, spin-polarised): 42 s (59 atoms, 8 steps) and 1.8 min (60 atoms, 7 steps) on 16 vCPUs (AMD EPYC).", "Together these used 14 vCPU-hours.", "Its runs, timed or not, include those on the perfect crystal, but not any shared ones behind its element's energy."]}}